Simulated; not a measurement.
{"formula": "ZrZn11Al", "space_group": "C2/m", "property": "electric field gradients and quadrupole couplings", "method": {"name": "r²SCAN", "program": "dft", "known_error": "In our tests on 74 crystals, 83 quadrupole couplings of various elements lay typically 10% from the measured ones, and within 25% four times in five, though small ones can be far off."}, "notes": ["The gradients are for atoms at rest. Vzz is the tensor's principal value of largest size. A coupling is the size of eQVzz/h, for the isotope's tabulated quadrupole moment Q (Stone, IAEA, INDC(NDS)-0833, 2021). A site's number counts its element's sites in the structure's order.", "At Zr, Zn1, Zn2, Zn3 and Zn4, a coarser mesh of k-points may change the gradient by up to a quarter, or by 0.04 × 10²¹ V/m² where it is small."], "values": {"sites": {"Zr": {"Vzz_1e21_V_per_m2": -0.78, "asymmetry": 0.49, "isotope": "91Zr", "quadrupole_coupling_size_MHz": 3.33, "highest_NQR_line_MHz": 0.958}, "Zn1": {"Vzz_1e21_V_per_m2": -1.64, "asymmetry": 0.34, "isotope": "67Zn", "quadrupole_coupling_size_MHz": 4.82, "highest_NQR_line_MHz": 1.42}, "Zn2": {"Vzz_1e21_V_per_m2": -1.28, "asymmetry": 0.59, "isotope": "67Zn", "quadrupole_coupling_size_MHz": 3.78, "highest_NQR_line_MHz": 1.07}, "Zn3": {"Vzz_1e21_V_per_m2": 1.71, "asymmetry": 0.09, "isotope": "67Zn", "quadrupole_coupling_size_MHz": 5.05, "highest_NQR_line_MHz": 1.51}, "Zn4": {"Vzz_1e21_V_per_m2": 4.51, "asymmetry": 0.69, "isotope": "67Zn", "quadrupole_coupling_size_MHz": 13.3, "highest_NQR_line_MHz": 3.71}, "Al": {"Vzz_1e21_V_per_m2": -0.54, "asymmetry": 0.11, "Vzz_axis": "at 32° to its shortest bond (to Zn)", "isotope": "27Al", "quadrupole_coupling_size_MHz": 1.91, "highest_NQR_line_MHz": 0.571}}}, "structure": {"cell": {"a": 5.204, "b": 12.156, "c": 6.573, "beta": 112.9}, "sites": [["Zr", "2a", 0, 0, 0], ["Zn", "2d", 0, 0.5, 0.5], ["Zn", "4e", 0.25, 0.25, 0], ["Zn", "8j", 0.1029, 0.3928, 0.2119], ["Zn", "8j", 0.1767, 0.1768, 0.3513], ["Al", "2c", 0, 0, 0.5]], "relaxed_in": "r²SCAN", "starting_structure": "a calculated one from the Alexandria database"}, "ground_state": {"method": "r²SCAN", "program": "dft", "energy_above_hull_meV_per_atom": 20, "magnetic_order": "none"}, "notes_on_the_results": {"notes": ["By Löwdin's projections, Al's p orbital along the axis of Vzz holds 1.20 electrons, and the two across it 1.19 each on average. These counts move charge from anions to cations, so they compare only between sites with like neighbours, and to about 0.03 electron. In our tests an imbalance of under 0.2 electron followed the gradient poorly."]}, "run_times": {"this_property": ["r²SCAN single point with electric field gradients, 2 runs (13 atoms): 14 s (480 k-points) and 31 s (1,120 k-points) on 16 vCPUs (AMD EPYC).", "r²SCAN single point (13 atoms, 450 k-points): 21 s on 16 vCPUs (AMD EPYC).", "Together these used 18 vCPU-minutes."]}}